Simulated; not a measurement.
{"formula": "Cs2TlPbBr6", "space_group": "P2_1/c", "property": "plasma frequency and Fermi velocity", "method": {"name": "r²SCAN+rVV10", "program": "The DFT code and BoltzTraP2 26.3.1", "known_error": "In our tests on 28 metals, its plasma frequencies missed the measured ones by 13% in the median and were mostly too high, most of all in the magnets Fe and FeSn, at 1.7 and 2.6 times the measured."}, "notes": ["BoltzTraP2 interpolated the bands from 88 irreducible k-points. The sums over the Fermi surface are at 300 K, without spin–orbit coupling. The plasma frequency is Drude's, unscreened. All electrons are taken to have one mean free path λ, which isn't calculated. Correlations that make electrons heavier are left out."], "caution": "The crystal's structure or ground state is in some doubt; see the notes after the results.", "values": {"plasma_frequency_eV": 1.99, "rms_fermi_velocity_1e5_m_per_s": 4.5, "resistivity_times_mean_free_path_1e-16_ohm_m2": 59.3, "lowest_plasma_frequency_eV": 1.8, "highest_plasma_frequency_eV": 2.29, "resistivity_times_mean_free_path_along_best_axis_1e-16_ohm_m2": 45.7, "resistivity_times_mean_free_path_along_worst_axis_1e-16_ohm_m2": 72.3}, "structure": {"cell": {"a": 7.983, "b": 8.291, "c": 14.079, "beta": 124.4}, "sites": [["Cs", "4e", 0.2325, 0.0565, 0.7501], ["Tl", "2a", 0, 0, 0], ["Pb", "2d", 0.5, 0, 0.5], ["Br", "4e", 0.1723, 0.2028, 0.4709], ["Br", "4e", 0.2712, 0.7048, 0.472], ["Br", "4e", 0.3031, 0.0008, 0.2503]], "relaxed_in": "r²SCAN+rVV10", "starting_structure": "a calculated one from the Alexandria database"}, "ground_state": {"method": "r²SCAN+rVV10", "program": "dft", "energy_above_hull_meV_per_atom": 41, "magnetic_order": "none"}, "notes_on_the_results": {"notes": ["The plasma frequency is 2.29 eV at 2° from the normal to the ab plane, 1.84 along b and 1.80 at 2° from a, with a root mean square of 1.99. On their own k-mesh, these sums have 0.29 states per eV and atom at the Fermi level.", "The resistivity times λ is 45.7 × 10⁻¹⁶ Ω m² normal to the ab plane, 67.3 along b and 72.3 along a, with a harmonic mean of 59.3.", "The remaining notes are on the crystal's structure and ground state.", "In our runs, under 1% of the halogen-rich crystals that began from a measured structure were metals without moments. So the real crystal may distort, split its valences or take moments, and have a gap, though HSE06 seldom opened one in such a metal's own structure."]}, "run_times": {"this_property": ["r²SCAN+rVV10 single point with band energies, 3 runs (20 atoms, 75 k-points): from 27 s (bands at 33 k-points) to 1.7 min (bands at 320 k-points) on 16 vCPUs (Intel Xeon), summing to 2.9 min.", "BoltzTraP2, band interpolation and Boltzmann transport, 2 runs (20 atoms, 2 bands): 2 s (33 irreducible k-points) and 3 s (88 irreducible k-points) on 4 vCPUs (AMD EPYC).", "Together these used 47 vCPU-minutes."]}}